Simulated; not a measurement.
{"formula": "AlN", "space_group": "Fm-3m", "property": "surface energy and band edges", "of": {"face": "(1 1 0)", "termination": "half a plane of AlN, with AlN at 1.43 Å beneath it as cut"}, "method": {"name": "r²SCAN on a slab, with HSE06 for the band edges that are marked so", "program": "dft", "known_error": "In our tests on ten faces, ionisation energies were on average 0.4 eV off in HSE06 and 0.8 in r²SCAN, and up to 1.1 and 1.7 too low (MgO), and seven faces' affinities 0.3 and 0.4 eV off on average, and up to 0.9 and 1.2; the surface energy is untested."}, "notes": ["The band edges are the crystal's own, and leave out the face's states in the gap.", "The cut leaves half of one plane on each side, and a face that ends in a whole plane can have very different values.", "The cut breaks 34.7 Al–N (2.02 Å) bonds per nm², for the two new faces together.", "The slab is bare and stoichiometric. A learned potential (PET-OMat) chose its cut and starting positions, from which r²SCAN relaxed it, with its middle held. A reconstruction may have been missed.", "The remaining notes are on the crystal's structure and ground state.", "A real form can lie above another if it is made at high pressure or temperature. DFT can also misrank two forms, as r²SCAN puts rutile above anatase, and hcp Co above bcc.", "The gap in r²SCAN is typically 20 to 30% too narrow, by our tests."], "caution": "The crystal's structure or ground state is in some doubt; see the notes after the results.", "values": {"surface_energy_J_per_m2": 2.52, "ionisation_energy_eV": 5.19, "electron_affinity_eV": -0.33, "ionisation_energy_hse06_eV": 5.61, "electron_affinity_hse06_eV": -0.47, "gap_at_face_eV": 3.03, "filled_surface_states_above_valence_top_eV": 0.1, "empty_surface_states_below_conduction_bottom_eV": 2.39, "tensile_surface_stress_averaged_over_directions_N_per_m": 1.4, "outer_atoms_move_out_from_slab_middle_A": {"Al": -0.2, "N": -0.05}}, "measured": ["Measured on AlN (P63mc): electron affinity 1.9 eV.", "Measured on AlN (wurtzite, P63mc): electron affinity 1.9 eV (298 K).", "Measured on AlN (phase not stated): electron affinity 1.9 eV (clean surface, approximate).", "Measured on AlN (P63mc): ionisation energy 9.5 eV (air-exposed epitaxial film, unchanged after sputter and anneal, synchrotron ARUPS)."], "structure": {"cell": {"a": 4.038}, "sites": [["Al", "4a", 0, 0, 0], ["N", "4b", 0.5, 0.5, 0.5]], "relaxed_in": "r²SCAN", "starting_structure": "a calculated one from the Materials Project", "slab": {"atoms": 60, "thickness_A": 21.4, "surface_cell": {"a": 4.04, "b": 5.71, "gamma": 90.0}}}, "ground_state": {"method": "r²SCAN", "program": "dft", "energy_above_hull_meV_per_atom": 169, "magnetic_order": "none"}, "notes_on_the_results": {"notes": ["Another cut of this face gives 3.52 J/m².", "The remaining notes are on the crystal's structure and ground state.", "The crystal lies 169 meV per atom above another structure of this formula, a measured one (COD 9008860) in space group P6_3mc."]}, "run_times": {"this_property": ["The learned potential PET-OMat, first guess at the structure, which DFT may not use (2 atoms): 6 s on 4 vCPUs (AMD EPYC).", "The learned potential PET-OMat, screening and relaxations of candidate slabs, 3 runs (at most 128 atoms): from 27 s (1 face) to 43 s (7 faces) on 16 vCPUs, summing to 1.7 min.", "r²SCAN relaxation in a fixed cell, 3 runs (cell with vacuum): from 6 s (16 atoms, 36 k-points, 4 steps) to 14 s (22 atoms, 24 k-points, 4 steps) on 4 vCPUs, summing to 31 s.", "r²SCAN relaxation in a fixed cell, 5 runs (cell with vacuum): from 9 s (30 atoms, 16 k-points, 5 steps) to 15 s (60 atoms, 12 k-points, 4 steps) on 16 vCPUs (AMD EPYC), summing to 56 s.", "r²SCAN single point, 13 runs: from 2 s (2 atoms, 768 k-points) to 18 s (30 atoms, 40 k-points, cell with vacuum) on 4 vCPUs, summing to 1.9 min.", "r²SCAN single point, 3 runs (cell with vacuum): from 13 s (42 atoms, 25 k-points) to 14 s (60 atoms, 20 k-points) on 16 vCPUs (AMD EPYC), summing to 40 s.", "r²SCAN single point with band energies, 4 runs (cell with vacuum): from 9 s (22 atoms, 64 k-points, bands at 38 k-points) to 31 s (60 atoms, 20 k-points, bands at 33 k-points) on 16 vCPUs (AMD EPYC), summing to 81 s.", "r²SCAN single point with band energies, 2 runs (2 atoms, bands at 1 k-point): 4 s (7×7×7 k-mesh) and 4 s (432 k-points) on 4 vCPUs (AMD EPYC).", "HSE06 single point with band energies (2 atoms, 7×7×7 k-mesh, bands at 1 k-point): 3 s on 16 vCPUs (AMD EPYC).", "HSE06 single point, 4 runs (cell with vacuum): from 12 s (16 atoms, 25 k-points) to 1.9 min (44 atoms, 9 k-points) on 16 vCPUs (AMD EPYC), summing to 3.4 min.", "Together these used 2.3 vCPU-hours.", "These runs were for 4 cuts of its faces together."]}}